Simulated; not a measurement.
{"formula": "MnTe", "space_group": "F-43m", "property": "effective masses", "method": {"name": "r²SCAN+rVV10 without spin–orbit coupling or phonons, as the bare bands' conductivity masses, averaged over each edge's carriers at 300 K", "program": "The DFT code and BoltzTraP2 26.3.1", "known_error": "We have no test on magnets or on bands as narrow as its holes', whose masses depend strongly on the functional, and whose real carriers often hop as small polarons."}, "notes": ["The distance to the next band is the least at one k-point, among the states within 0.1 eV of the edge.", "The masses are averaged over magnetic domains.", "Spin–orbit coupling on its heavy atoms can change the masses markedly.", "The moments are held in their order, which a real crystal may have lost at 300 K. Another order, even of nearly the same energy, can halve or double a heavy mass.", "The magnetic cell is 4 times as large as the crystal's primitive cell. That folds the bands, so the next band can be the same one, brought from another wavevector.", "The remaining notes are on the crystal's structure and ground state.", "Without a U, the gap in r²SCAN+rVV10 of a compound with moments on an open d shell can be several times too narrow.", "With spin–orbit coupling a gap in r²SCAN+rVV10 is usually too narrow, so it needn't be nearer the real one than the gap without.", "r²SCAN+rVV10 can choose the wrong magnetic order, or give one to a crystal that really has none."], "caution": "The crystal's structure or ground state is in some doubt; see the notes after the results.", "values": {"electron_mass_mₑ": 1.3, "electron_density_of_states_mass_mₑ": 1.3, "effective_density_of_conduction_states_at_300_K_per_cm3": 3.7e+19, "distance_to_the_next_conduction_band_of_its_spin_eV": 0.29, "hole_mass_mₑ": 3.7, "hole_density_of_states_mass_mₑ": 9.2, "effective_density_of_valence_states_at_300_K_per_cm3": 7e+20, "distance_to_the_next_valence_band_of_its_spin_eV": 0.0}, "measured": ["Measured on MnTe (hexagonal, P63/mmc): hole mass 0.47 m_e (5e+19 carriers per cm³, 77 to 240 K, p-type, from thermopower).", "Measured on MnTe (hexagonal, P63/mmc): hole mass 0.3 m_e (single crystal, 6e+18 carriers per cm³, 100 K, p-type, from thermopower and resistivity).", "Measured on MnTe (hexagonal, P63/mmc): hole mass 0.35 m_e (single crystal, 2.5e+17 carriers per cm³, 100 K, p-type, from thermopower and resistivity)."], "structure": {"cell": {"a": 6.272}, "sites": [["Mn", "4a", 0, 0, 0], ["Te", "4c", 0.25, 0.25, 0.25]], "relaxed_in": "r²SCAN+rVV10", "starting_structure": "a calculated one from the Open Quantum Materials Database"}, "ground_state": {"method": "r²SCAN+rVV10", "program": "dft", "energy_above_hull_meV_per_atom": 29, "magnetic_order": "antiferromagnetic"}, "notes_on_the_results": {"notes": ["The remaining notes are on the crystal's structure and ground state.", "The crystal lies 29 meV per atom above another structure of this formula, one from our own calculations in space group P4/nmm.", "Another structure of this formula, a measured one (COD 1537607) in space group P6_3/mmc, lies 17 meV per atom below the crystal.", "In its magnetic order, a distortion strains the crystal by up to 0.4%, which is averaged out in the structure that is given."]}, "run_times": {"this_property": ["r²SCAN+rVV10 single point with band energies, 6 runs (8 atoms, 216 k-points, spin-polarised): from 13 s (bands at 47 k-points) to 46 s (bands at 320 k-points) on 16 vCPUs (AMD EPYC), summing to 3.1 min.", "r²SCAN+rVV10 single point with band energies (8 atoms, 216 k-points, bands at 1 k-point, spin-polarised): 18 s on 4 vCPUs (AMD EPYC).", "BoltzTraP2, band interpolation and Boltzmann transport (8 atoms, 16 bands, 452 irreducible k-points): 22 s on 4 vCPUs (AMD EPYC).", "Together these used 52 vCPU-minutes."]}}